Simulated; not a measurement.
{"material": "amorphous SiO₂/largely crystalline HfO₂ with an oxide layer of 75% In and 25% Mg", "family": "dipole layers between amorphous silica and largely crystalline hafnia", "design": {"dopant": "Mg", "codopant": "In", "share": 75}, "added_cations_1e14_per_cm2": {"In": 5.44, "Mg": 1.81}, "method": "Learned potentials made this structure. NEP89 quenched the two films, and PET-MAD relaxed them, and then, with every mass set to 25 u, melted the middle of the stack at 5000 K, held it at 3200 K for 4.5 ps, cooled it to 1400 K in 9 ps and then to 100 K, and relaxed it. r²SCAN at 500 eV (PAW, Γ point, dipole correction) then relaxed it for up to 12 steps, towards 0.12 eV/Å. Atoms tagged 0 stayed where the potentials put them, and those tagged 2 moved as one body. The undoped stacks' and crystalline oxides' values were calculated beforehand in the DFT code, with the same PAW files. A threshold shift is the vacuum step of a blank, which is the same stack with a layer of HfO₂, less this stack's.", "check_against_measurements": "This method missed its check: for six elements, differences between mean shifts were 0.32 V off, where 0.25 was allowed and predicting no change gives 0.44. That supports a large change's direction, and not its size. The other quantities are unchecked. No measured shift was compared for In.", "limits": "There is no silicon channel, gate metal or fixed charge, and the layer was put at the interface by hand. The potentials have no explicit long-range electrostatics. PET-MAD's energies favour large dipoles more than r²SCAN's do, so it probably exaggerates differences between layers. The slab's free faces can set its gap. The melt's height is fixed by an assumed volume for each oxide, which the added thickness mostly repeats.", "note": "This is one small glass. Its step scatters from glass to glass by 0.6 to 1.2 V, depending on the layer, so only the mean of many is a prediction. A state's shares are as the DFT code divides it among the atoms, and another division would give other shares.", "zero_of_the_shifts": "The blank only adds HfO₂ to HfO₂, which should shift nothing, yet its vacuum step lies 0.26 ± 0.05 V from that of the stack with no layer, for an unknown cause. So the zero of these shifts is unsure by about that much, and those from the blank were mostly more negative than the measured ones.", "threshold_shift_of_all_cells_V": {"mean": -0.276, "standard_error": 0.065, "cells": 128, "mean_from_the_stack_with_no_layer": -0.012}, "r2SCAN": {"vacuum_step_hafnia_less_silica_eV": -1.777, "slab_gap_eV": 2.854, "highest_filled_state_shares": {"O": 0.95, "Si": 0.04, "Hf": 0.0, "In": 0.01, "Mg": 0.01}, "lowest_empty_state_shares": {"O": 0.55, "Si": 0.02, "Hf": 0.07, "In": 0.35, "Mg": 0.01}, "threshold_shift_V": -0.064, "largest_force_left_eV_per_angstrom": 0.053, "dopants": {"In": {"effective_coordination_number": 4.45, "oxygen_bond_angstrom": 2.1, "share_of_its_oxygens_on_Si": 0.37, "share_of_its_oxygens_on_Hf": 0.58}, "Mg": {"effective_coordination_number": 3.99, "oxygen_bond_angstrom": 2.054, "share_of_its_oxygens_on_Si": 0.38, "share_of_its_oxygens_on_Hf": 0.75}}, "Si_O_Si_bridges": 42, "oxygens_on_one_Si": 12, "O_O_bonds": 0}, "structure_from_the_learned_potentials": {"cell_angstrom": [10.5, 10.5, 29.0], "elements": "O Si O Si O O Si Si O Si O Si O O O O Si O O O O Si Si O O O Si O O O O O Si O O O O Si O O O O Si O O Si Si Si O O O Si O O Si O O O O O O Si Si O O O O O Si Si Si Si O Hf O O Hf O O O Hf Hf O O O Hf O Hf O Hf O O Hf O O O O Hf O O O O O Hf Hf O O Hf Hf O O Hf Hf O Hf O O Hf O O O O O O O O Hf O Hf O Hf O O O O O O Hf O O O Hf Hf Hf In In Mg In O O O O O In O O O In In Mg O O O", "tags": "0011100001111100010101111001100101010111011010111111001101100000000000111122222221121211112122221211111121212222222221211112222111221212111121111111111111111111111", "positions_angstrom": [[10.264, 2.8, 5.556], [2.263, 7.018, 7.1], [7.475, 4.758, 16.179], [1.332, 0.307, 12.862], [3.408, 6.915, 11.396], [3.798, 2.827, 8.345], [10.419, 5.594, 7.596], [8.931, 3.667, 6.065], [3.517, 6.931, 6.097], [2.341, 7.52, 16.145], [5.706, 6.126, 14.709], [4.012, 2.641, 9.951], [8.873, 1.818, 12.651], [4.071, 8.992, 10.047], [2.628, 7.058, 8.681], [5.298, 7.05, 7.921], [6.586, 6.3, 8.513], [9.129, 6.698, 10.863], [7.691, 7.498, 8.578], [7.82, 3.946, 11.482], [1.378, 5.684, 6.917], [9.269, 7.014, 12.484], [6.275, 6.548, 13.243], [9.129, 2.326, 9.979], [0.702, 0.129, 11.364], [4.754, 1.205, 6.404], [3.985, 2.627, 6.741], [4.238, 1.059, 10.192], [1.925, 1.901, 12.855], [5.816, 10.239, 8.374], [1.142, 0.468, 6.186], [2.242, 4.213, 18.25], [9.658, 3.0, 8.626], [4.005, 2.402, 19.337], [2.437, 2.69, 6.192], [0.788, 4.695, 15.433], [10.167, 6.987, 8.372], [6.348, 4.519, 11.068], [2.686, 3.228, 10.755], [7.905, 6.476, 13.246], [7.506, 3.908, 5.278], [1.511, 8.371, 10.588], [5.15, 10.215, 9.907], [3.308, 9.922, 7.496], [0.455, 0.308, 14.267], [5.055, 7.336, 6.334], [0.557, 9.56, 10.093], [9.092, 7.552, 9.453], [6.477, 5.704, 9.983], [5.33, 3.426, 10.475], [9.512, 9.072, 9.869], [1.203, 5.553, 14.13], [1.452, 8.335, 6.592], [1.031, 9.946, 8.593], [2.968, 7.753, 10.129], [0.102, 3.558, 11.686], [5.306, 8.948, 6.11], [2.21, 6.819, 14.643], [5.76, 5.298, 12.358], [5.923, 6.235, 5.468], [10.247, 4.506, 8.778], [1.723, 9.815, 7.171], [6.281, 4.722, 6.04], [6.855, 5.044, 7.529], [4.933, 3.802, 6.112], [8.547, 2.899, 7.447], [9.44, 5.187, 6.374], [0.447, 2.175, 8.041], [0.943, 2.064, 6.471], [4.836, 10.209, 7.069], [1.668, 3.333, 12.01], [9.083, 2.902, 11.504], [4.093, 5.382, 19.917], [7.473, 9.153, 18.451], [0.591, 6.325, 23.658], [0.586, 8.767, 23.72], [9.341, 2.379, 23.297], [2.337, 6.374, 21.7], [4.086, 6.324, 23.657], [2.338, 1.126, 21.716], [2.337, 7.62, 23.289], [4.274, 4.064, 18.031], [1.126, 8.672, 16.383], [9.337, 9.099, 21.906], [2.36, 0.008, 17.877], [5.84, 2.379, 23.297], [9.612, 2.301, 16.361], [2.218, 10.448, 15.678], [0.753, 10.331, 20.072], [2.142, 6.099, 19.314], [5.834, 6.378, 21.699], [4.066, 0.609, 15.389], [0.59, 4.961, 22.181], [2.338, 3.844, 21.9], [7.589, 8.767, 23.722], [0.588, 3.523, 23.716], [5.407, 5.802, 17.782], [9.338, 7.622, 23.29], [7.997, 2.027, 19.058], [5.611, 8.24, 19.193], [7.376, 10.319, 20.092], [3.569, 8.63, 16.283], [4.049, 10.456, 20.02], [9.351, 5.793, 19.447], [4.088, 10.213, 22.198], [6.058, 3.117, 18.214], [9.341, 6.374, 21.703], [0.745, 3.387, 17.05], [7.589, 10.215, 22.2], [5.84, 3.849, 21.902], [7.589, 1.081, 23.674], [2.339, 2.376, 23.298], [0.588, 10.213, 22.198], [9.342, 3.845, 21.898], [7.592, 4.961, 22.179], [0.592, 1.08, 23.674], [4.086, 8.765, 23.718], [6.03, 1.471, 19.505], [4.089, 1.079, 23.673], [7.099, 2.094, 15.782], [6.809, 8.726, 16.546], [7.87, 7.14, 18.632], [0.681, 2.119, 18.783], [5.839, 9.103, 21.91], [7.592, 3.524, 23.712], [5.839, 1.13, 21.716], [5.837, 7.621, 23.289], [0.029, 6.249, 13.223], [4.072, 9.259, 18.41], [5.04, 2.83, 13.529], [4.088, 4.96, 22.181], [2.337, 9.099, 21.907], [7.53, 5.077, 20.081], [9.339, 1.126, 21.717], [2.63, 8.152, 19.188], [7.586, 6.326, 23.652], [2.522, 9.812, 13.411], [2.313, 1.328, 19.585], [0.608, 5.051, 20.133], [7.525, 10.368, 14.325], [4.088, 3.522, 23.714], [7.991, 3.149, 17.362], [0.724, 9.071, 18.468], [5.99, 6.337, 19.603], [7.383, 9.491, 12.486], [9.023, 1.293, 14.622], [3.676, 8.204, 12.792], [3.354, 2.6, 14.582], [6.36, 10.164, 10.933], [5.741, 8.054, 12.942], [4.213, 3.784, 16.102], [9.559, 4.436, 17.982], [9.23, 8.61, 12.661], [6.062, 0.219, 15.718], [2.053, 4.468, 13.161], [9.369, 9.809, 18.212], [5.823, 0.136, 17.943], [6.746, 6.684, 16.411], [6.023, 3.903, 14.908], [9.56, 1.028, 19.625], [0.218, 7.234, 18.966], [1.856, 1.97, 15.965], [2.388, 6.442, 17.295]]}, "structure_after_r2SCAN": {"cell_angstrom": [10.5, 10.5, 29.0], "elements": "O Si O Si O O Si Si O Si O Si O O O O Si O O O O Si Si O O O Si O O O O O Si O O O O Si O O O O Si O O Si Si Si O O O Si O O Si O O O O O O Si Si O O O O O Si Si Si Si O Hf O O Hf O O O Hf Hf O O O Hf O Hf O Hf O O Hf O O O O Hf O O O O O Hf Hf O O Hf Hf O O Hf Hf O Hf O O Hf O O O O O O O O Hf O Hf O Hf O O O O O O Hf O O O Hf Hf Hf In In Mg In O O O O O In O O O In In Mg O O O", "tags": "0011100001111100010101111001100101010111011010111111001101100000000000111122222221121211112122221211111121212222222221211112222111221212111121111111111111111111111", "positions_angstrom": [[10.264, 2.8, 5.556], [2.263, 7.018, 7.1], [7.396, 4.626, 15.845], [1.233, 0.237, 12.746], [3.342, 6.828, 11.366], [3.798, 2.827, 8.345], [10.419, 5.594, 7.596], [8.931, 3.667, 6.065], [3.517, 6.931, 6.097], [2.266, 7.394, 15.903], [5.51, 6.073, 14.546], [4.0, 2.58, 9.923], [8.805, 1.754, 12.56], [4.08, 8.933, 10.034], [2.628, 7.058, 8.681], [5.298, 7.05, 7.921], [6.586, 6.3, 8.513], [9.066, 6.636, 10.802], [7.691, 7.498, 8.578], [7.809, 3.918, 11.426], [1.378, 5.684, 6.917], [9.181, 6.929, 12.417], [6.148, 6.483, 13.113], [9.081, 2.272, 9.922], [0.6, 0.13, 11.266], [4.754, 1.205, 6.404], [3.985, 2.627, 6.741], [4.165, 0.997, 10.165], [1.846, 1.818, 12.743], [5.816, 10.239, 8.374], [1.142, 0.468, 6.186], [2.104, 4.07, 17.988], [9.658, 3.0, 8.626], [3.849, 2.247, 19.028], [2.437, 2.69, 6.192], [0.688, 4.615, 15.254], [10.167, 6.987, 8.372], [6.332, 4.444, 10.987], [2.666, 3.172, 10.688], [7.786, 6.43, 13.154], [7.506, 3.908, 5.278], [1.499, 8.364, 10.588], [5.116, 10.184, 9.884], [3.308, 9.922, 7.496], [0.346, 0.218, 14.131], [5.055, 7.336, 6.334], [0.528, 9.522, 10.053], [9.08, 7.531, 9.431], [6.45, 5.695, 9.979], [5.349, 3.338, 10.392], [9.484, 9.042, 9.853], [1.133, 5.448, 13.957], [1.452, 8.335, 6.592], [1.031, 9.946, 8.593], [2.955, 7.728, 10.127], [0.054, 3.486, 11.6], [5.306, 8.948, 6.11], [2.156, 6.729, 14.388], [5.7, 5.152, 12.298], [5.923, 6.235, 5.468], [10.247, 4.506, 8.778], [1.723, 9.815, 7.171], [6.281, 4.722, 6.04], [6.855, 5.044, 7.529], [4.933, 3.802, 6.112], [8.547, 2.899, 7.447], [9.44, 5.187, 6.374], [0.447, 2.175, 8.041], [0.943, 2.064, 6.471], [4.836, 10.209, 7.069], [1.616, 3.253, 11.9], [9.035, 2.84, 11.437], [3.961, 5.23, 19.61], [7.341, 9.014, 18.132], [0.433, 6.14, 23.339], [0.428, 8.582, 23.401], [9.182, 2.194, 22.978], [2.178, 6.189, 21.381], [3.928, 6.139, 23.338], [2.18, 0.942, 21.397], [2.178, 7.435, 22.97], [4.139, 3.934, 17.732], [1.022, 8.503, 16.122], [9.179, 8.914, 21.588], [2.203, -0.147, 17.623], [5.681, 2.194, 22.978], [9.481, 2.147, 16.187], [2.078, 10.337, 15.472], [0.591, 10.159, 19.774], [2.0, 5.952, 19.037], [5.676, 6.193, 21.38], [3.928, 0.496, 15.201], [0.432, 4.776, 21.863], [2.179, 3.66, 21.581], [7.43, 8.582, 23.403], [0.43, 3.338, 23.397], [5.32, 5.63, 17.495], [9.179, 7.438, 22.971], [7.837, 1.868, 18.781], [5.477, 8.091, 18.89], [7.227, 10.15, 19.784], [3.473, 8.516, 16.018], [3.914, 10.304, 19.72], [9.209, 5.652, 19.164], [3.93, 10.028, 21.879], [5.896, 2.955, 17.922], [9.182, 6.19, 21.384], [0.602, 3.257, 16.821], [7.431, 10.03, 21.881], [5.681, 3.664, 21.584], [7.431, 0.896, 23.356], [2.18, 2.192, 22.979], [0.43, 10.028, 21.88], [9.183, 3.66, 21.579], [7.433, 4.776, 21.86], [0.433, 0.895, 23.355], [3.928, 8.58, 23.399], [5.866, 1.314, 19.207], [3.931, 0.894, 23.354], [6.979, 1.976, 15.535], [6.658, 8.581, 16.268], [7.752, 7.011, 18.352], [0.528, 1.981, 18.552], [5.681, 8.918, 21.591], [7.433, 3.339, 23.394], [5.68, 0.946, 21.397], [5.679, 7.436, 22.97], [-0.08, 6.121, 13.106], [3.945, 9.104, 18.121], [4.97, 2.599, 13.312], [3.929, 4.776, 21.862], [2.179, 8.914, 21.588], [7.38, 4.914, 19.762], [9.181, 0.941, 21.398], [2.498, 8.0, 18.896], [7.428, 6.141, 23.334], [2.407, 9.723, 13.285], [2.167, 1.18, 19.296], [0.456, 4.89, 19.829], [7.443, 10.207, 14.176], [3.929, 3.337, 23.395], [7.83, 3.028, 17.11], [0.582, 8.907, 18.182], [5.852, 6.197, 19.303], [7.334, 9.343, 12.349], [8.892, 1.141, 14.484], [3.521, 8.032, 12.84], [3.277, 2.444, 14.383], [6.333, 10.198, 10.901], [5.629, 7.976, 12.773], [4.116, 3.707, 15.8], [9.398, 4.308, 17.706], [9.193, 8.519, 12.617], [5.92, 0.123, 15.457], [2.013, 4.386, 13.027], [9.24, 9.658, 17.888], [5.679, -0.009, 17.648], [6.698, 6.538, 16.165], [5.924, 3.815, 14.581], [9.414, 0.875, 19.309], [0.095, 7.066, 18.654], [1.749, 1.865, 15.788], [2.352, 6.289, 17.023]]}, "run_times": ["melt and quench of 2 cells with the learned potential PET-MAD, 64 runs (163 atoms): 2,043 to 5,865 s each on 4 vCPUs (AMD EPYC, Intel Xeon).", "r²SCAN relaxation, 128 runs (163 atoms): 87 to 713 s each on 16 vCPUs (AMD EPYC, Intel Xeon).", "HSE06 single point, 4 runs (163 atoms): 634 to 851 s each on 16 vCPUs (AMD EPYC, Intel Xeon)."]}